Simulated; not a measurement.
{"title": "Neutral ligand's displacement, on β-Si₃N₄(0001) with 6.0 NH₂ and 6.0 NH per nm²: a surface N displaces CO from Mo(CO)₆", "sort": "neutral ligand's displacement", "process": "Steps of this sort occur in a precursor's half-cycle of atomic layer deposition. These molecules and this surface are one of many combinations that were calculated for comparison, and need not be a working process.", "equation": "Mo(CO)₆ → Mo(CO)₅* + CO", "notation": "A star marks what is bound to the surface. CO is carbonyl.", "surface": "β-Si₃N₄(0001) with 6.0 NH₂ and 6.0 NH per nm²", "molecules": ["Mo(CO)₆, hexacarbonylmolybdenum", "CO, carbon monoxide"], "series": [{"series": "on several surfaces: a surface X displaces CO from Mo(CO)₆", "what_changes": "the surface", "here": "β-Si₃N₄(0001) with 6.0 NH₂ and 6.0 NH per nm²"}, {"series": "on β-Si₃N₄(0001) with 6.0 NH₂ and 6.0 NH per nm²: a surface N displaces CO from M(CO)₆", "what_changes": "the central atom M", "here": "Mo"}], "method": {"slab": "The slab was cut from the bulk crystal, with five atomic planes. Its lowest layers are held at the bulk's places, and their cut bonds are capped with H. Its top was annealed with the learned potential PET-MAD-S 1.6, and r²SCAN+rVV10 then chose among several forms. The cell has r²SCAN+rVV10's own lattice constants. The crystal's own narrow channels run straight through the slab, to its held back. For this record DFT relaxed all but the 60 held atoms of the slab's 159 (Si₄₅N₆₉H₄₅), in a periodic cell of 13.16 by 13.16 Å at 120° (1.50 nm²) that is 27.5 Å high.", "dft": "Plane-wave PAW DFT in our DFT code, with a cutoff of 540 eV (around which the plane waves fade out), the Γ point alone, Gaussian smearing of 0.01 eV and a dipole correction. Each gas is one molecule in a box, at the same cutoff. Structures were converged on r²SCAN+rVV10's own forces, to 0.03 eV/Å unless a doubt says otherwise, by our optimiser, in which a learned potential only chooses the next point. Each energy is then a single point with a search for lower electronic states, magnetic ones included. The values in HSE06-D3(BJ), rev-vdW-DF2, RPBE and ωB97M-V are such single points on r²SCAN+rVV10's structures, and not those methods' own minima or saddles. RPBE has no dispersion term, so can put a state that dispersion binds, as it does a large adsorbed molecule, far too high.", "search": "Paths were searched with the potential PET-MAD (PET-MAD-S 1.6, learned from r²SCAN without spin), with D3(BJ) added. From 12 choices of reacting atoms it relaxed 224 poses with the bonds half made, tried to climb from 34 of them to saddles, and drove the bonds from 20 other starts, and found 17 paths, repeats included. The choices were of these sorts: at an NH₂ bonded to one Si; at an N atom bonded to three Si; at an NH bonded to two Si. A second learned potential made 182 further searches for saddles and relaxed 200 poses of the adsorbed gas. The path that is given began as the second potential's proposal. 7 of the lowest paths were then tried in DFT. The record gives one that runs downhill from the gas if there is one, and otherwise the lowest, preferring those without side reactions. Each saddle has a negative curvature in DFT, and was followed down on both sides. A lower path, or another reaction altogether, may exist. Any barrier between the gas and the path's start wasn't searched for in DFT.", "zero_point_terms": "They are harmonic, from the vibrations of 17 atoms at and around the reacting bonds, with all the others held. Each is for r²SCAN+rVV10's own states, and needn't suit a method whose value is between others.", "warnings": "The optimiser's points go through the program's interface for dynamics, which can warn of a trajectory's energy whenever the search jumps to an unrelated structure. A real change of electronic state at a given structure shows against its single point, and is then listed as a doubt."}, "known_errors": ["This sort of step hasn't been checked against measurements. Where 17 of our saddles' energies from the gas were set against experiments, mostly for small molecules on silicon and metals, r²SCAN+rVV10 was off by 0.38 eV on average (70% of their mean size), and too low in 16. On the same structures the error was 0.30 eV (55%) in rev-vdW-DF2, 0.28 eV (51%) in RPBE.", "In 97 random steps of this kind, searched with one potential, a second search with twice the tries found a path more than 0.1 eV lower, or one with no barrier, in 16, where barriers averaged 0.9 eV. Three slower ones hadn't ended, and neither search can find a mechanism that wasn't among its routes.", "On our structures, mostly of non-metals, VASP's single points repeated 133 of r²SCAN+rVV10's barriers to 0.008 eV on average (1% of their mean size), and 159 reaction energies to 0.012 eV (1%). A finer k-mesh moved such values by under 0.01 eV on average (under 1%), and by 0.17 eV at most.", "Energies are electronic ones, extrapolated to no smearing, with no zero-point, thermal or entropy terms and no spin–orbit coupling. They hold for this slab and coverage, and the slab's size wasn't varied for this case."], "reacting_bonds": {"site_and_mechanism": "at an NH₂ bonded to one Si", "bonds_to_form": ["Mo160–N134"], "bonds_to_break": ["Mo160–C165"]}, "outcome": "One saddle was found on the path.", "values": [{"quantity": "barrier", "definition": "The energy of the saddle less that of the adsorbed complex. The path itself starts 0.05 eV above the latter, and no barrier between those two was calculated.", "eV": {"r²SCAN+rVV10": 1.37, "HSE06-D3(BJ)": 1.37, "rev-vdW-DF2": 1.4, "RPBE": 1.73, "ωB97M-V": 1.36}, "agreement": "The slab's 4 methods with dispersion span 0.04 eV, or 3% of r²SCAN+rVV10's value.", "zero_point_term_to_add_eV": {"r²SCAN+rVV10": -0.03}}, {"quantity": "saddle's energy from the gas", "definition": "The energy of the saddle less that of the reactants apart. It's negative where the saddle lies below the gas's level.", "eV": {"r²SCAN+rVV10": 0.94, "HSE06-D3(BJ)": 0.88, "rev-vdW-DF2": 1.08, "RPBE": 1.98, "ωB97M-V": 0.91}, "agreement": "The slab's 4 methods with dispersion agree on the sign, and span 0.20 eV, or 21% of r²SCAN+rVV10's value. RPBE, without dispersion, has the same sign as r²SCAN+rVV10.", "zero_point_term_to_add_eV": {"r²SCAN+rVV10": -0.01}}, {"quantity": "reverse barrier", "definition": "The energy of the saddle less that of the path's end.", "eV": {"r²SCAN+rVV10": 0.75, "HSE06-D3(BJ)": 0.86, "rev-vdW-DF2": 0.76, "RPBE": 0.68, "ωB97M-V": 0.8}, "agreement": "The slab's 4 methods with dispersion span 0.11 eV, or 15% of r²SCAN+rVV10's value.", "zero_point_term_to_add_eV": {"r²SCAN+rVV10": 0.0}}, {"quantity": "largest rise", "definition": "Each method's own largest rise from one state to a later one, between the reactants and the products, among the states that it calculated. In r²SCAN+rVV10 it's from the adsorbed complex to the saddle.", "eV": {"r²SCAN+rVV10": 1.37, "HSE06-D3(BJ)": 1.37, "rev-vdW-DF2": 1.4, "RPBE": 1.98, "ωB97M-V": 1.36}, "agreement": "The slab's 4 methods with dispersion span 0.04 eV, or 3% of r²SCAN+rVV10's value.", "zero_point_term_to_add_eV": {"r²SCAN+rVV10": -0.03}}, {"quantity": "adsorption energy", "definition": "The energy of the adsorbed complex less that of the reactants apart. It's negative where the gas binds, before it reacts. Only places near the reacting sites were searched.", "eV": {"r²SCAN+rVV10": -0.42, "HSE06-D3(BJ)": -0.48, "rev-vdW-DF2": -0.33, "RPBE": 0.25, "ωB97M-V": -0.44}, "agreement": "The slab's 4 methods with dispersion agree on the sign, and span 0.15 eV, or 36% of r²SCAN+rVV10's value. RPBE, without dispersion, has the opposite sign to r²SCAN+rVV10.", "zero_point_term_to_add_eV": {"r²SCAN+rVV10": 0.01}}, {"quantity": "reaction energy", "definition": "The energy of the products apart less that of the reactants apart. It's negative where the step releases energy. The surface after was relaxed from this path's end, and may not be in its lowest form.", "eV": {"r²SCAN+rVV10": 0.32, "HSE06-D3(BJ)": 0.16, "rev-vdW-DF2": 0.43, "RPBE": 1.25, "ωB97M-V": 0.24}, "agreement": "The slab's 4 methods with dispersion agree on the sign, and span 0.27 eV, or 84% of r²SCAN+rVV10's value. RPBE, without dispersion, has the same sign as r²SCAN+rVV10.", "zero_point_term_to_add_eV": {"r²SCAN+rVV10": -0.03}}, {"quantity": "reaction energy to the lowest product found", "definition": "The same equation's energy, to the lowest product of a separate search over sites and conformers, which a learned potential proposed and DFT relaxed. No path to that product was calculated. This case's series take this value. Its route or site, before it relaxed: at an NH₂ bonded to one Si. In it N134 is bonded to H140, H137, Si86 and Mo160; Mo160 is bonded to C169, C161, C167, C165, C171 and N134.", "eV": {"r²SCAN+rVV10": 0.08, "HSE06-D3(BJ)": -0.08, "rev-vdW-DF2": 0.19, "RPBE": 0.96, "ωB97M-V": 0.0}, "agreement": "The slab's 4 methods with dispersion disagree on the sign, and span 0.27 eV. RPBE, without dispersion, has the same sign as r²SCAN+rVV10."}, {"quantity": "reaction energy before anything leaves", "definition": "The energy of the path's end less that of the reactants apart.", "eV": {"r²SCAN+rVV10": 0.19, "HSE06-D3(BJ)": 0.02, "rev-vdW-DF2": 0.32, "RPBE": 1.3, "ωB97M-V": 0.12}, "agreement": "The slab's 4 methods with dispersion agree on the sign, and span 0.30 eV, or 158% of r²SCAN+rVV10's value. RPBE, without dispersion, has the same sign as r²SCAN+rVV10.", "zero_point_term_to_add_eV": {"r²SCAN+rVV10": -0.01}}, {"quantity": "desorption energy of what leaves", "definition": "The energy of the products apart less that of the path's end. It includes the surface's relaxation afterwards, and no barrier to it was searched for.", "eV": {"r²SCAN+rVV10": 0.12, "HSE06-D3(BJ)": 0.14, "rev-vdW-DF2": 0.11, "RPBE": -0.05, "ωB97M-V": 0.13}, "agreement": "The slab's 4 methods with dispersion agree on the sign, and span 0.03 eV, or 25% of r²SCAN+rVV10's value. RPBE, without dispersion, has the opposite sign to r²SCAN+rVV10.", "zero_point_term_to_add_eV": {"r²SCAN+rVV10": -0.02}}], "rate_constants": {"about": "log₁₀ of rates in s⁻¹ over one saddle at one site, by harmonic transition-state theory. Each takes its method's energies, and r²SCAN+rVV10's quantum vibrations of the atoms that the zero-point terms cover, with those under 50 cm⁻¹ raised to that. The spread is that of the methods with dispersion. It isn't the whole error, since tunnelling, other paths, anharmonic motion and the other atoms' entropy are left out. None is given where a barrier is too low for the theory, or from a molecule that the method binds by under 3kT. They haven't been checked against measurements, and aren't rates of growth or etching.", "tables": [{"of": "From the gas over the saddle. It's for a free site and an ideal gas at 1 Torr, and holds while adsorbed molecules mostly desorb again. None is given where they would mostly fill the site.", "rates": [{"celsius": 100, "log10_per_second": {"r²SCAN+rVV10": -12.5, "HSE06-D3(BJ)": -11.7, "rev-vdW-DF2": -14.3, "RPBE": -26.5, "ωB97M-V": -12.1}, "spread_in_decades": 2.6}, {"celsius": 200, "log10_per_second": {"r²SCAN+rVV10": -9.6, "HSE06-D3(BJ)": -9.0, "rev-vdW-DF2": -11.0, "RPBE": -20.7, "ωB97M-V": -9.3}, "spread_in_decades": 2.0}, {"celsius": 300, "log10_per_second": {"r²SCAN+rVV10": -7.7, "HSE06-D3(BJ)": -7.2, "rev-vdW-DF2": -8.9, "RPBE": -16.9, "ωB97M-V": -7.5}, "spread_in_decades": 1.7}, {"celsius": 400, "log10_per_second": {"r²SCAN+rVV10": -6.4, "HSE06-D3(BJ)": -5.9, "rev-vdW-DF2": -7.4, "RPBE": -14.2, "ωB97M-V": -6.2}, "spread_in_decades": 1.5}]}, {"of": "From the adsorbed complex over the saddle. The molecule can desorb instead, so this doesn't rank gases by how readily they react.", "rates": [{"celsius": 100, "log10_per_second": {"r²SCAN+rVV10": -5.8, "HSE06-D3(BJ)": -5.8, "rev-vdW-DF2": -6.2, "RPBE": null, "ωB97M-V": -5.6}, "spread_in_decades": 0.6}, {"celsius": 200, "log10_per_second": {"r²SCAN+rVV10": -1.9, "HSE06-D3(BJ)": -1.9, "rev-vdW-DF2": -2.3, "RPBE": null, "ωB97M-V": -1.8}, "spread_in_decades": 0.5}, {"celsius": 300, "log10_per_second": {"r²SCAN+rVV10": 0.6, "HSE06-D3(BJ)": 0.6, "rev-vdW-DF2": 0.3, "RPBE": null, "ωB97M-V": 0.7}, "spread_in_decades": 0.4}, {"celsius": 400, "log10_per_second": {"r²SCAN+rVV10": 2.4, "HSE06-D3(BJ)": 2.4, "rev-vdW-DF2": 2.1, "RPBE": null, "ωB97M-V": 2.4}, "spread_in_decades": 0.3}]}, {"of": "Backwards from the path's end over the saddle. The molecule can desorb instead, so this doesn't rank gases by how readily they react.", "rates": [{"celsius": 100, "log10_per_second": {"r²SCAN+rVV10": 1.7, "HSE06-D3(BJ)": 0.1, "rev-vdW-DF2": null, "RPBE": null, "ωB97M-V": 1.0}}]}]}, "states": {"about": "All of these are r²SCAN+rVV10's, unless a key names another method. An atom's number is its place in the cell, and a bonded neighbour is any atom within about 1.3 times the sum of the covalent radii, which at a saddle can be a mere contact. Energies count from the surface before the step, with any arriving gas far away. An imaginary wavenumber is from DFT's curvature along a direction that the optimiser's model gave, so its size is a lower limit. Stiff vibrations are the harmonic ones above 1300 cm⁻¹, of the atoms around the reacting bonds alone. A slab's gap and edges are those of the whole thin slab at its k-points, surface states and underside included, so they aren't the material's own. Where a molecule has no bound empty level, its LUMO is a state of its box. The dipole is the whole cell's, and is positive where its positive end is on top.", "in_order": [{"state": "the surface before the step", "is": "a minimum", "stiff_vibrations_per_cm": [1534, 3525, 3625], "bonded_neighbours_Å": {"N134": "H140 1.01, H137 1.01, Si86 1.73"}, "bader_charges_e": {"N134": -1.57}, "gap_eV": {"r²SCAN+rVV10": 3.73, "HSE06-D3(BJ)": 4.21}, "band_edges_from_the_vacuum_eV": {"r²SCAN+rVV10": {"highest_filled": -4.25, "lowest_empty": -0.52}, "HSE06-D3(BJ)": {"highest_filled": -4.84, "lowest_empty": -0.63}}, "dipole_e_Å": 0.76}, {"state": "the arriving gas", "is": "a molecule of MoC₆O₆", "lengths_Å": {"Mo160–C165": 2.05}, "stiff_vibrations_per_cm": [2042, 2042, 2043, 2068, 2069, 2165], "bonded_neighbours_Å": {"Mo160": "C169 2.05, C161 2.05, C167 2.05, C165 2.05, C163 2.05, C171 2.05", "C165": "O166 1.14, Mo160 2.05"}, "bader_charges_e": {"Mo160": 1.45, "C165": 0.93}, "homo_lumo_gap_eV": {"r²SCAN+rVV10": 3.91, "HSE06-D3(BJ)": 4.64}}, {"state": "the adsorbed complex", "is": "a minimum off the path, the lowest that was found with the gas whole, which may lie at another site", "energy_eV": -0.42, "lengths_Å": {"Mo160–C165": 2.05, "O162–H147": 2.48, "O166–H154": 2.49}, "bonded_neighbours_Å": {"H147": "N143 1.01", "H154": "N151 1.01", "Mo160": "C165 2.05, C163 2.05, C161 2.05, C171 2.05, C167 2.05, C169 2.05", "O162": "C161 1.14", "C165": "O166 1.14, Mo160 2.05", "O166": "C165 1.14"}, "bader_charges_e": {"H147": 0.37, "H154": 0.37, "Mo160": 1.45, "O162": -1.19, "C165": 0.94, "O166": -1.19, "sum over the atoms from the gas": -0.03}, "gap_eV": {"r²SCAN+rVV10": 1.67, "HSE06-D3(BJ)": 2.67}, "dipole_e_Å": 0.68}, {"state": "the path's start", "is": "a minimum", "energy_eV": -0.37, "lengths_Å": {"Mo160–N134": 4.14, "Mo160–C165": 2.06}}, {"state": "the saddle", "is": "a saddle", "energy_eV": 0.94, "lengths_Å": {"Mo160–N134": 3.19, "Mo160–C165": 2.92}, "angles_deg": {"C165–Mo160–N134": 59}, "imaginary_wavenumber_per_cm": 107, "bonded_neighbours_Å": {"N134": "H140 1.02, H137 1.02, Si86 1.76", "Mo160": "C167 1.93, C169 2.04, C163 2.04, C171 2.05, C161 2.05", "C165": "O166 1.13"}, "bader_charges_e": {"N134": -1.54, "Mo160": 1.42, "C165": 1.13}, "gap_eV": {"r²SCAN+rVV10": 1.54, "HSE06-D3(BJ)": 2.47}, "dipole_e_Å": 0.05}, {"state": "the path's end", "is": "a minimum", "energy_eV": 0.19, "lengths_Å": {"Mo160–N134": 2.39, "Mo160–C165": 4.38}, "bonded_neighbours_Å": {"N134": "H137 1.02, H140 1.03, Si86 1.79, Mo160 2.39", "Mo160": "C167 1.96, C169 2.03, C171 2.04, C161 2.05, C163 2.06, N134 2.39", "C165": "O166 1.12"}, "bader_charges_e": {"N134": -1.57, "Mo160": 1.46, "C165": 1.2}, "gap_eV": {"r²SCAN+rVV10": 2.54, "HSE06-D3(BJ)": 3.51}, "dipole_e_Å": -0.24}, {"state": "the surface after the step", "is": "a minimum", "lengths_Å": {"Mo160–N134": 2.39}, "stiff_vibrations_per_cm": [1605, 1963, 1975, 1994, 2014, 2108, 3153, 3470], "bonded_neighbours_Å": {"N134": "H137 1.02, H140 1.03, Si86 1.79, Mo160 2.39", "Mo160": "C167 1.96, C169 2.03, C171 2.04, C161 2.04, C163 2.05, N134 2.39"}, "bader_charges_e": {"N134": -1.57, "Mo160": 1.46}, "gap_eV": {"r²SCAN+rVV10": 2.59, "HSE06-D3(BJ)": 3.56}, "band_edges_from_the_vacuum_eV": {"r²SCAN+rVV10": {"highest_filled": -5.5, "lowest_empty": -2.91}, "HSE06-D3(BJ)": {"highest_filled": -6.1, "lowest_empty": -2.54}}, "dipole_e_Å": -0.28}, {"state": "the leaving gas", "is": "a molecule of CO", "stiff_vibrations_per_cm": [2196], "bonded_neighbours_Å": {"C165": "O166 1.13"}, "bader_charges_e": {"C165": 1.21}, "homo_lumo_gap_eV": {"r²SCAN+rVV10": 7.82, "HSE06-D3(BJ)": 9.19}}]}, "structures": {"about": "Positions in Å of the reacting groups and the atoms that hold them, with the vacuum along +z. The slab is periodic in its plane, so two bonded atoms may be printed a cell apart. The minima and saddles are r²SCAN+rVV10's.", "the path's start": "Si86 1.54 9.81 13.01; N134 2.09 8.97 14.42; H137 1.92 9.50 15.27; H140 1.75 8.02 14.52; Mo160 2.44 8.60 18.52; C161 3.78 7.90 17.11; O162 4.56 7.49 16.39; C163 2.52 6.75 19.43; O164 2.55 5.73 19.93; C165 0.83 7.95 17.43; O166 -0.09 7.58 16.85; C167 4.04 9.23 19.65; O168 4.92 9.58 20.28; C169 2.36 10.43 17.62; O170 2.31 11.46 17.11; C171 1.17 9.26 19.99; O172 0.47 9.63 20.81", "the saddle": "Si86 1.55 9.82 13.01; N134 2.00 8.96 14.47; H137 1.55 9.44 15.24; H140 1.64 8.01 14.44; Mo160 3.02 7.87 17.29; C161 4.75 7.13 16.50; O162 5.81 6.72 16.35; C163 2.41 5.92 17.46; O164 2.16 4.80 17.54; C165 0.26 7.43 16.43; O166 -0.66 7.05 16.96; C167 4.00 7.65 18.94; O168 4.59 7.53 19.92; C169 3.84 9.72 17.07; O170 4.40 10.72 17.01; C171 1.60 8.63 18.55; O172 0.92 9.06 19.37", "the path's end": "Si86 1.53 9.84 13.01; N134 1.83 8.86 14.48; H137 0.90 8.82 14.87; H140 1.96 7.89 14.13; Mo160 2.85 8.94 16.63; C161 4.30 7.51 16.42; O162 5.21 6.82 16.51; C163 1.48 7.50 17.14; O164 0.80 6.66 17.54; C165 -1.38 9.31 17.73; O166 -1.36 9.72 18.78; C167 3.32 8.90 18.54; O168 3.59 8.87 19.66; C169 4.45 10.19 16.54; O170 5.41 10.79 16.71; C171 1.67 10.55 17.06; O172 1.11 11.50 17.36"}, "run_times": ["search for the step's paths with the learned potential PET-MAD and D3(BJ) (172 atoms): 9,676 s on 16 vCPUs (AMD EPYC).", "first guesses at the step's saddles with the learned potential PET-MAD and D3(BJ) (172 atoms): 707 s on 16 vCPUs (AMD EPYC).", "searches for saddles and their ends with a learned potential, and not DFT, 3 runs (172 atoms): 56 to 290 s each on one shared H100.", "turning groups about their bonds, with no energies: 3 s on 4 vCPUs (AMD EPYC).", "relaxations with a learned potential, and not DFT, 2 runs (170 to 172 atoms): 47 to 73 s each on one shared H100.", "checks of the proposed structures with the learned potential PET-MAD and D3(BJ), 2 runs (172 atoms): 55 to 206 s each on 8 vCPUs (AMD EPYC).", "r²SCAN+rVV10 relaxation in our DFT code, with the learned potential PET-MAD choosing the steps, 9 runs (159 to 172 atoms): 39 to 169 s each on 16 vCPUs (AMD EPYC).", "r²SCAN+rVV10 single point in our DFT code, with a search for lower electronic states, 12 runs (159 to 172 atoms): 52 to 161 s each on 16 vCPUs (AMD EPYC).", "r²SCAN+rVV10 relaxation of a molecule in our DFT code, with the learned potential PET-MAD choosing the steps, 2 runs (2 to 13 atoms): 30 to 100 s each on 8 vCPUs (AMD EPYC).", "r²SCAN+rVV10 single point of a molecule in our DFT code, with a search for lower electronic states, 2 runs (2 to 13 atoms): 24 to 61 s each on 8 vCPUs (AMD EPYC).", "r²SCAN+rVV10 search for saddles and their ends in our DFT code, with the learned potential PET-MAD choosing the steps (172 atoms): 3,133 s on 16 vCPUs (AMD EPYC).", "search for the lowest product with the learned potential PET-MAD and D3(BJ) (172 atoms): 915 s on 16 vCPUs (AMD EPYC).", "rev-vdW-DF2 single point in our DFT code, with a search for lower electronic states, 2 runs (159 to 170 atoms): 59 to 79 s each on 16 vCPUs (AMD EPYC).", "RPBE single point in our DFT code, with a search for lower electronic states, 2 runs (159 to 170 atoms): 32 to 47 s each on 16 vCPUs (AMD EPYC).", "HSE06-D3(BJ) single point in our DFT code, with a search for lower electronic states, 2 runs (159 to 170 atoms): 16 to 18 s each on one H200.", "ωB97M-V single point in our DFT code, with a search for lower electronic states, 2 runs (159 to 170 atoms): 24 to 38 s each on one H200.", "rev-vdW-DF2 single point of a molecule in our DFT code, with a search for lower electronic states, 2 runs (2 to 13 atoms): 17 to 41 s each on 8 vCPUs (AMD EPYC).", "RPBE single point of a molecule in our DFT code, with a search for lower electronic states, 2 runs (2 to 13 atoms): 9 to 23 s each on 8 vCPUs (AMD EPYC).", "HSE06-D3(BJ) single point of a molecule in our DFT code, with a search for lower electronic states (13 atoms): 11 s on one H200.", "ωB97M-V single point of a molecule in our DFT code, with a search for lower electronic states (13 atoms): 20 s on one H200.", "HSE06-D3(BJ) single point of a molecule in our DFT code, with a search for lower electronic states (2 atoms): 13 s on 8 vCPUs (AMD EPYC).", "ωB97M-V single point of a molecule in our DFT code, with a search for lower electronic states (2 atoms): 37 s on 8 vCPUs (AMD EPYC).", "rev-vdW-DF2 single points on 4 structures in our DFT code, with a search for lower electronic states (172 atoms): 243 s on 16 vCPUs (AMD EPYC).", "RPBE single points on 4 structures in our DFT code, with a search for lower electronic states (172 atoms): 180 s on 16 vCPUs (AMD EPYC).", "HSE06-D3(BJ) single points on 4 structures in our DFT code, with a search for lower electronic states (172 atoms): 66 s on one H200.", "ωB97M-V single points on 4 structures in our DFT code, with a search for lower electronic states (172 atoms): 155 s on one H200.", "r²SCAN+rVV10 force constants by finite differences in our DFT code, 5 runs (159 to 172 atoms): 377 to 1,520 s each on 16 vCPUs (AMD EPYC, Intel Xeon).", "r²SCAN+rVV10 force constants by finite differences in our DFT code, 2 runs (2 to 13 atoms): 38 to 613 s each on 8 vCPUs (AMD EPYC)."]}